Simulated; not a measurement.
{"formula": "BaRuO3", "space_group": "Pm-3m", "property": "magnetocrystalline anisotropy and orbital moments", "method": {"name": "r²SCAN with spin–orbit coupling, by second variation with a local stand-in for r²SCAN's exchange–correlation kernel in the spins' response", "program": "dft", "known_error": "On 20 ferromagnetic metals in our tests, given their measured structures and orders, it had the measured easy direction for 15 and the anisotropy constant within a factor of two for 10, but another order can reverse its sign."}, "notes": ["These values belong to the calculated collinear order, which may well not be the real one, and another order would have others.", "The finest k-mesh has 729 points, with 48 empty bands and a smearing of 0.1 eV.", "By its cubic symmetry the crystal has no anisotropy of second order.", "The remaining notes are on the crystal's structure and ground state.", "Without a U, r²SCAN can turn an insulating oxide or halide with moments into a metal.", "r²SCAN can give a metal moments that are too large, or that the real one lacks, and can choose the wrong order."], "caution": "The crystal's structure or ground state is in some doubt; see the notes after the results.", "values": {"anisotropy_constant_MJ_per_m3": null}, "structure": {"cell": {"a": 4.014}, "sites": [["Ba", "1a", 0, 0, 0], ["Ru", "1b", 0.5, 0.5, 0.5], ["O", "3c", 0, 0.5, 0.5]], "relaxed_in": "r²SCAN", "starting_structure": "a calculated one from the Materials Project"}, "ground_state": {"method": "r²SCAN", "program": "dft", "energy_above_hull_meV_per_atom": 31, "magnetic_order": "ferromagnetic"}, "notes_on_the_results": {"notes": ["None of the figures below is given as a value, since it is an oxide or a halide that comes out as a metal, which is often false and then spoils the anisotropy.", "Spin–orbit coupling is added to the collinear state by second variation. In r²SCAN the spin moments within atomic spheres are Ru 1.30, O 0.19 μB. The net spin moment gives μ₀M = 0.41 T.", "Orbital moments within atomic spheres, in second variation, with the spins along a, and positive where parallel to the atom's spin: Ru 0.011; O 0.004 μB.", "The remaining notes are on the crystal's structure and ground state.", "The crystal lies 31 meV per atom above another structure of this formula, one from the Materials Project in space group P6_3/mmc.", "The ground state leaves out spin–orbit coupling, which is strong on Ru, and can change or remove the moments, and with them the order and any gap."]}, "run_times": {"this_property": ["r²SCAN single point with force-theorem magnetic anisotropy (5 atoms, 9×9×9 k-mesh, spin-polarised): 16 s on 4 vCPUs (AMD EPYC)."]}}